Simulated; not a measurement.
{"formula": "CuCdGaS3", "space_group": "Cm", "property": "point defect", "of": {"defect": "Mn on Cu's site"}, "method": {"name": "HSE06 supercell at one k-point, with the atoms held where r²SCAN left them after a search in PBEsol, and corrected for its size", "program": "VASP 6.6.1, with our DFT code for the band gap and the permittivities, and pydefect 0.10.1 for the correction", "known_error": "Twelve levels of V to Ni in five semiconductors, none an oxide or halide, lay 0.2 eV too near the valence band on average and up to 0.75."}, "notes": ["Charges from +4 to −2 were calculated, in a supercell of 48 atoms whose images lie 9.5 Å apart. There, at one mean-value k-point, away from Γ, VASP relaxed 39 defect structures with PBEsol, and then, with r²SCAN, the best at each charge that the defect held. A relaxation stops, often at its first step in the second functional, once it is predicted to gain under 4 meV more in the first or 8 meV in the second, and that gain is counted. One that runs out of steps may have up to 50 meV left. The size correction (after Kumagai and Oba) uses a static permittivity of 9.8 to 11.1 by axis.", "Where Mn has a partly filled d or f shell, its levels are less sure, since its structures and spins come from semilocal functionals, and a hybrid too can misplace such a shell.", "Only the nearest neighbours are listed, so longer bonds may be left out.", "The remaining notes are on the crystal's structure and ground state.", "r²SCAN puts Cu's and Ag's filled d levels too high, so such a compound's gap is typically 0.6 to 1.1 eV too narrow, and can close."], "caution": "Some of these results are doubtful; see the notes after them.", "structure": {"cell": {"a": 12.859, "b": 3.847, "c": 5.548, "beta": 115.39}, "sites": [["Cu", "2a", 0, 0, 0], ["Cd", "2a", 0.3315, 0, 0.3166], ["Ga", "2a", 0.6579, 0, 0.6318], ["S", "2a", 0.1497, 0, 0.87], ["S", "2a", 0.5075, 0, 0.2279], ["S", "2a", 0.8307, 0, 0.6121]], "relaxed_in": "r²SCAN", "starting_structure": "a calculated one, made by putting other elements into a structure from the Materials Project or the Crystallography Open Database and relaxing it with the learned potential PET-OMat"}, "values": {"host_band_gap_eV": 1.42, "stable_charges": [1, 0], "further_charges_may_be_stable": true, "transition_levels": [{"charges": "+1/0", "above_valence_band_eV": null, "below_conduction_band_eV": null}]}, "ground_state": {"method": "r²SCAN", "program": "our DFT code", "energy_above_hull_meV_per_atom": 28, "magnetic_order": "none"}, "notes_on_the_results": {"notes": ["VASP then ran HSE06 on three of the defect's structures and on the perfect cell, with the atoms held. Those are the states that were stable in r²SCAN or might become so, with any other spin that lay lowest in PBEsol but that neither of the two could hold, and the hybrid hasn't tested any other charge. The valence-band top is the perfect cell's highest level, moved by r²SCAN's step from its k-point to the true top, and the gap of 1.4 eV is HSE06's by our DFT code.", "As the Fermi level rises through the gap, the defect's charge goes from +1 to 0. (+1/0) isn't settled: at a charge of 0, a further electron may well be held like the one before it, but this method can't show by how much. It isn't known whether the defect can turn negative.", "Counting from the valence-band top, the study from r²SCAN's energies, in the same gap, has (+1/0) not settled.", "At a charge of +1, with five unpaired electrons and 97% of the atoms' spin on one Mn, it has 4 S at 2.39 to 2.44 Å, where Cu had 4 S at 2.28 to 2.33 Å.", "In HSE06 some of the charge is in a band at a charge of +2, so that state is left out.", "These further numbers aren't settled. By HSE06's own states, at +2, +1 and 0, (+1/0) lies 0.82 eV inside the conduction band."]}, "run_times": {"this_property": ["Our DFT code, r²SCAN single point (6 atoms, 64 k-points): 9 s on 4 vCPUs (AMD EPYC).", "Our DFT code, HSE06 single point with band energies (6 atoms, 135 k-points, bands at 1 k-point): 70 s on 16 vCPUs (AMD EPYC).", "Our DFT code, r²SCAN single point with band energies (6 atoms, 144 k-points, bands at 4 k-points): 10 s on 4 vCPUs (AMD EPYC).", "Our DFT code, r²SCAN DFPT Γ-point phonons, permittivity and Born charges with their ground state (6 atoms, 320 k-points, further k-points of its own for the field's response): 63 s on 16 vCPUs (AMD EPYC).", "pydefect, finite-size charge corrections, 39 runs: 1 to 3 s each on 4 vCPUs (AMD EPYC), summing to 89 s.", "Its runs, timed or not, include those on the perfect crystal, and the semilocal search for the defect's structures."]}}